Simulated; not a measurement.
{"formula": "Cd2TeSe", "space_group": "I-42d", "property": "point defect", "of": {"defect": "F on Se's site"}, "method": {"name": "HSE06 supercell at one k-point, with the atoms held where r²SCAN+rVV10 left them after a search in PBEsol, and corrected for its size", "program": "VASP 6.6.1, with our DFT code for the band gap and the permittivities, and pydefect 0.10.1 for the correction", "known_error": "Twenty donors' levels were 0.13 eV from measured ones on average, but the eight deeper than 0.1 eV were 0.3 off and the worst 1.2."}, "notes": ["Charges from +1 to −1 were calculated, in a supercell of 48 atoms whose images lie 11.8 Å apart. There, at one mean-value k-point, away from Γ, VASP relaxed nine defect structures with PBEsol, and then, with r²SCAN+rVV10, the best at each charge that the defect held. A relaxation stops, often at its first step in the second functional, once it is predicted to gain under 4 meV more in the first or 8 meV in the second, and that gain is counted. One that runs out of steps may have up to 50 meV left. The size correction (after Kumagai and Oba) uses a static permittivity of 10.3.", "Only the nearest neighbours are listed, so longer bonds may be left out.", "A shallow level's depth isn't the hybrid's own, since the model takes its mass and permittivity from the study in r²SCAN.", "The remaining notes are on the crystal's structure and ground state.", "Without spin–orbit coupling, a narrow gap in r²SCAN+rVV10 of a compound of Sb, Te, Hg or Tl can be too wide as well as too narrow.", "With spin–orbit coupling a gap in r²SCAN+rVV10 is usually too narrow, so it needn't be nearer the real one than the gap without."], "structure": {"cell": {"a": 6.308, "c": 12.609}, "sites": [["Cd", "8d", 0.2721, 0.25, 0.125], ["Te", "4a", 0, 0, 0], ["Se", "4b", 0, 0, 0.5]], "relaxed_in": "r²SCAN+rVV10", "starting_structure": "a calculated one from the Alexandria database"}, "values": {"host_band_gap_eV": 1.47, "stable_charges": [1, 0], "transition_levels": [{"charges": "+1/0", "above_valence_band_eV": 1.45, "below_conduction_band_eV": 0.01, "kind": "shallow donor"}]}, "ground_state": {"method": "r²SCAN+rVV10", "program": "our DFT code", "energy_above_hull_meV_per_atom": 7, "magnetic_order": "none"}, "notes_on_the_results": {"notes": ["VASP then ran HSE06 on three of the defect's structures and on the perfect cell, with the atoms held. Those are the states that were stable in r²SCAN or might become so, and the hybrid hasn't tested any other charge. The valence-band top is the perfect cell's highest level, moved by r²SCAN's step from its k-point to the true top, and the gap of 1.5 eV is HSE06's by our DFT code. These values leave out spin–orbit coupling, which narrows the ground state's gap by 0.19 eV.", "As the Fermi level rises through the gap, the defect's charge goes from +1 to 0. (+1/0) is shallow: no deeper state of its electron was found, and a hydrogen-like model with a calculated band mass of 0.11 free-electron masses binds it by roughly 0.014 eV. No negative state was found to be stable in the gap (though the crossing (+1/−1) lies only 0.02 eV inside the conduction band).", "Counting from the valence-band top, the study from r²SCAN+rVV10's energies, in the same gap, has (+1/−1) at 1.28 eV.", "At a charge of +1, it has 3 Cd at 2.33 to 2.46 Å, where Se had 4 Cd at 2.65 Å (of which 1 Cd is now 3.94 Å away), and lies 0.6 Å off the site."]}, "run_times": {"this_property": ["Our DFT code, r²SCAN single point, 2 runs (8 atoms): 8 s (36 k-points) and 12 s (147 k-points) on 4 vCPUs (AMD EPYC).", "Our DFT code, r²SCAN single point with band energies, 3 runs (8 atoms): from 8 s (75 k-points, bands at 4 k-points) to 13 s (36 k-points, bands at 39 k-points) on 4 vCPUs (AMD EPYC), summing to 30 s.", "Our DFT code, HSE06 single point (8 atoms, 75 k-points): 37 s on 16 vCPUs (AMD EPYC).", "Our DFT code, r²SCAN DFPT Γ-point phonons, permittivity and Born charges with their ground state (8 atoms, 5×5×5 k-mesh, 7×7×7 k-mesh for the density and further k-points of its own for the field's response): 2.1 min on 16 vCPUs (AMD EPYC).", "pydefect, finite-size charge corrections, 11 runs: 2 s each on 4 vCPUs, summing to 22 s.", "Its runs, timed or not, include those on the perfect crystal, and the semilocal search for the defect's structures."]}}